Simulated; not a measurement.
{"formula": "LiHSeO3", "space_group": "P2_12_12_1", "property": "lattice thermal conductivity", "of": {"temperature_K": 600}, "method": {"name": "the phonons' Boltzmann equation with three-phonon, four-phonon and isotope scattering, and wave-like tunnelling between branches, on forces from r²SCAN", "program": "The DFT code, phono3py 4.13 and FourPhonon 1.3, with our own scripts for the force constants", "known_error": "In our tests near 300 K, some in PBEsol, crystals that were too anharmonic for this method or had imaginary modes came out at 0.3 to 4 times the measured value."}, "notes": ["The crystal is taken as perfectly ordered, and any mixing of its elements on one kind of site, as in a solid solution, would usually lower the conductivity, and greatly if their masses differ widely.", "An element's sites are numbered in the order in which the structure lists them.", "Wavevectors q are in the reciprocal axes of the conventional cell.", "The remaining notes are on the crystal's structure and ground state.", "The gap in r²SCAN is typically 20 to 30% too narrow, by our tests."], "caution": "Some of these results are doubtful; see the notes after them.", "values": {"conductivity_W_per_m_K": null}, "structure": {"cell": {"a": 5.058, "b": 5.223, "c": 11.191}, "sites": [["Li", "4a", 0.0067, 0.0666, 0.1671], ["H", "4a", 0.0174, 0.0626, 0.5803], ["Se", "4a", 0.1182, 0.4845, 0.6027], ["O", "4a", 0.1424, 0.4135, 0.1929], ["O", "4a", 0.1808, 0.1437, 0.6155], ["O", "4a", 0.2366, 0.5422, 0.4658]], "relaxed_in": "r²SCAN", "starting_structure": "a calculated one from the Materials Project"}, "ground_state": {"method": "r²SCAN", "program": "dft", "energy_above_hull_meV_per_atom": 0, "magnetic_order": "none"}, "notes_on_the_results": {"notes": ["The conductivity isn't settled, since the calculation gives its phonons a mean width of 15.9% of their frequencies, counting none as over 100%, which is too wide for the method, whose limit is 8%. That width may be the method's error, since the crystal has stiff bonds, with phonons up to 2962 cm⁻¹, and where such bonds swing, as in a molecular ion, this method can overstate four-phonon scattering. Without four-phonon scattering, whose calculated rates are unsure once they are so high, the mean width would be 4.4%. The fitted force constants give no imaginary phonon.", "The solution itself came to 1.28 W/(m K), as a mean over directions. That and the figures below may be far off, and count as no values. In our tests, crystals that were too anharmonic mostly came out at 0.4 to 0.9 times their measured conductivities, but CuI at 4 times. The force constants were fitted to the forces in 70 randomly displaced supercells, with Born charges found by perturbation theory with r²SCAN.", "By direction, the solution came to 1.35 W/(m K) along a, 1.22 along b and 1.27 along c.", "The heat capacity is 2.80 MJ/(m³ K). In displacements as large as classical thermal motion's, the cubic forces are 27% of the harmonic ones. The strongest bonds set that figure, which says little of a loosely held atom. Over all the modes, most of which carry little heat, the phonons' widths are on average 15.9% of their frequencies, and would be 4.4% without four-phonon scattering. Four-phonon collisions make 47% of the scattering of those that carry the heat.", "Half of the heat is carried by phonons below 37 cm⁻¹, and nine tenths below 326, in a spectrum that reaches 2962 and whose widest gap runs from 1354 to 2865. Half is carried by free paths of over 3.8 nm, in modes that hold 0.71% of the heat capacity. Half is carried by phonons that are faster than 1.8 km/s, and half by those that live longer than 2.4 ps. These medians follow whichever modes still carry the heat, so more scattering can raise them.", "By frequency, in steps of 50 cm⁻¹ from zero, the shares of the heat are 61, 14, 4, 5, 3, 3, 2, 2 and 1%, with 5% above 450. By branch, counted from the lowest at each wavevector, the first 6 carry 27, 25, 12, 3, 3 and 1%, and the other 66 together 30%.", "These are the 8 modes with the largest shares of the heat on this mesh of 243 wavevectors, each with its number of equivalent wavevectors, its frequency, speed and lifetime, and their joint share: branch 2 at q = (0, 1/9, 0), ×2, 16 cm⁻¹, 2.3 km/s, 16 ps, 3.8%; branch 1 at q = (0, 1/9, 0), ×2, 13 cm⁻¹, 1.8 km/s, 22 ps, 3.4%; branch 1 at q = (1/9, 0, 0), ×2, 16 cm⁻¹, 2.1 km/s, 15 ps, 3.4%; branch 3 at q = (0, 1/9, 0), ×2, 26 cm⁻¹, 3.6 km/s, 4.9 ps, 3.0%; branch 1 at q = (1/9, 0, 1/3), ×4, 24 cm⁻¹, 1.9 km/s, 7.0 ps, 2.8%; branch 3 at q = (1/9, 1/9, 0), ×4, 35 cm⁻¹, 3.2 km/s, 3.2 ps, 2.7%; branch 2 at q = (0, 1/9, 1/3), ×4, 30 cm⁻¹, 2.4 km/s, 4.5 ps, 2.7%; branch 1 at q = (0, 0, 1/3), ×2, 19 cm⁻¹, 2.1 km/s, 8.0 ps, 2.6%. The modes nearest Γ also stand for the longer waves that the mesh misses, so their shares, and those of the lowest frequencies, depend on the mesh. The four-phonon rates are sampled at random, so the lifetime and share of a mode that is scattered mostly that way can be far off.", "It would be 36% higher without four-phonon scattering, the same with one isotope of each element, and the same by relaxation times, which treat every collision as resisting the flow. Tunnelling between modes gives 71% of it, or 0.90 W/(m K), which is left out of the shares of the heat above. Our own correction for the longest sound waves, which phono3py's mesh samples poorly, gives 4% of the conductivity. In grains of 100 nm, whose walls scatter every phonon, it is 1.24 W/(m K), or 97% as much. That includes 0.90 W/(m K) of tunnelling, which was calculated again with the walls' scattering added to the modes' widths. Of the heat in those grains, tunnelling aside, half is carried below 42 cm⁻¹ and nine tenths below 339, and the lowest three branches carry 60%. With tunnelling, the conductivity within such a grain is 1.32 W/(m K) along a, 1.17 along b and 1.25 along c. Tunnelling isn't calculated again for the mean values without four-phonon scattering and with one isotope of each element, but is held at 0.90 W/(m K).", "By the fitted force constants, the lowest optical mode at Γ is 53 cm⁻¹, with 57% of its kinetic energy on Se and 39% on O (17% on O3 and 15% on O2); and the lowest mode of the waves that double the cell, at q = (0, 0, 1/2), is 29 cm⁻¹, moving the atoms mostly along b, with 59% of its kinetic energy on Se and 35% on O (12% on O2 and 12% on O3). Under 40 cm⁻¹ the fit can be off by tens of cm⁻¹, and can hide a weak instability. A mode can be low because its atoms are heavy, so these shares needn't show which atom is held most loosely.", "At 600 K its phonons are strongly damped. Heat then also shifts their frequencies, which is left out, and can change the value by a third or more. The widths and the four-phonon share may be too high, and the conductivity too low, since the crystal has stiff bonds, with phonons up to 2962 cm⁻¹, and where such bonds swing, as in a molecular ion, this method can overstate four-phonon scattering. Hydrogen's zero-point motion is large, and its effect on the force constants is left out. In our test, r²SCAN gave LiH 1.5 times its measured conductivity, and NaH 3 times a pressed pellet's.", "A separate calculation of its harmonic spectrum, by frozen waves, found no imaginary mode at its own wavevectors."]}, "run_times": {"this_property": ["Drawing of randomly displaced supercells: 3 s on 4 vCPUs (AMD EPYC).", "r²SCAN single point, 64 runs: from 8 s (96 atoms, 4 k-points) to 24 s (120 atoms, 2×2×2 k-mesh) on 16 vCPUs, summing to 13 min.", "r²SCAN single point, 10 runs: from 16 s (72 atoms, 4 k-points) to 20 s (96 atoms, 2 k-points) on 4 vCPUs (AMD EPYC), summing to 2.9 min.", "r²SCAN DFPT permittivity and Born charges with their ground state (24 atoms, 32 k-points, further k-points of its own for the field's response): 15 s on 16 vCPUs (AMD EPYC).", "phono3py and FourPhonon, phonon Boltzmann transport with three-phonon scattering and randomly sampled four-phonon processes, after a fit of force constants to given forces (24 atoms, 243 three-phonon q-points): 8.5 min on 16 vCPUs (AMD EPYC).", "Together these used 6.0 vCPU-hours."]}}